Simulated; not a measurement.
{"formula": "CdZnO2", "space_group": "P3m1", "property": "Bader charges", "method": {"name": "r²SCAN, with Bader's analysis of the density", "program": "our DFT code", "known_error": "In our tests on over 100 crystals, our DFT code's and VASP's mean charges of an element differed by 0.01 e in the median, and by about 0.3 e at most, in perchlorates, where our DFT code's match a calculation with all the electrons."}, "notes": ["A Bader charge is not an oxidation state: in a salt it's usually smaller, and in an alloy it also counts how the atoms share the space.", "Our own script averages the atoms' charges, and gives any maximum of the density on a bond between two like atoms of a non-metal or metalloid to those atoms.", "The remaining notes are on the crystal's structure and ground state.", "The gap of an oxide of Zn, Cd, In or tetravalent Sn in r²SCAN is often half the real one."], "caution": "The crystal's structure or ground state is in some doubt; see the notes after the results.", "structure": {"cell": {"a": 3.381, "c": 5.623}, "sites": [["Cd", "1a", 0, 0, 0], ["Zn", "1b", "1/3", "2/3", 0.4928], ["O", "1a", 0, 0, 0.391], ["O", "1b", "1/3", "2/3", 0.8371]], "relaxed_in": "r²SCAN", "starting_structure": "a calculated one from the Materials Project"}, "values": {"mean_charges_e": {"Cd": 1.19, "Zn": 1.28, "O": -1.24}, "mean_basin_volumes_Å3": {"Cd": 16.4, "Zn": 11.3, "O": 13.9}}, "ground_state": {"method": "r²SCAN", "program": "our DFT code", "energy_above_hull_meV_per_atom": 92, "magnetic_order": "none"}, "notes_on_the_results": {"notes": ["The remaining notes are on the crystal's structure and ground state.", "Another structure of this formula, one from Alexandria in space group Pna2_1, lies 51 meV per atom below the crystal."]}, "run_times": {"this_property": ["Our DFT code, r²SCAN single point with Bader charges (4 atoms, 847 k-points): 9 s on 4 vCPUs (AMD EPYC)."]}}